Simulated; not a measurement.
{"series": "Zr adatoms on Si(100), with different endings", "what_changes": "the surface's ending", "about": "These values are gathered from the members' own records, and the series may have further members that aren't given here. A pair of members is compared in the methods that have both. The methods disagree on it if two put it in opposite orders, each by more than any stated margin, and it's otherwise too close to tell if one is within that margin. Signs are counted likewise. A percentage is null where the mean size is within the margin. Agreement between methods doesn't show that they're right.", "quantities": [{"quantity": "adsorption energy, in eV", "methods_and_checks": ["Plane-wave PAW in the DFT code. Sites and paths were searched on a learned potential that was corrected to each member's first method, and were converged in every semilocal one, while any hybrid's values are single points. An adsorption energy is from the clean slab and the free atom, and is negative where the atom binds. Against 26 measured adsorption energies of metal atoms, nearly all on metals, r²SCAN+rVV10's median error is 26% (0.53 eV; always guessing the measured median gives 15%), and it binds too strongly in 21. That misses our mark of 10%."], "members": [{"member": "Si(100)-(2×1), with one Cl on each dimer atom", "note": "Its own record lists a doubt, and the adatom is only metastable on the surface. A rearranged structure has an adsorption energy of -6.52 eV in r²SCAN+rVV10.", "r²SCAN+rVV10": -4.066, "rev-vdW-DF2": -4.271, "PBEsol": -5.059, "HSE06+D3(BJ)": -4.233}, {"member": "Si(100)-(2×1), with one H on each dimer atom", "note": "Its own record lists a doubt, and the adatom is only metastable on the surface. A rearranged structure has an adsorption energy of -4.09 eV in r²SCAN+rVV10. Its lowest site has opened a bond of the surface's caps.", "r²SCAN+rVV10": -3.766, "rev-vdW-DF2": -4.111, "PBEsol": -5.072, "HSE06+D3(BJ)": -4.099}, {"member": "Si(100)-(2×1), with one OH and one H on each dimer, and every OH on the same side of the row", "note": "Its own record lists a doubt, and the adatom is only metastable on the surface. A rearranged structure has an adsorption energy of -7.08 eV in r²SCAN+rVV10. Its lowest site has opened a bond of the surface's caps.", "r²SCAN+rVV10": -5.148, "rev-vdW-DF2": -5.402, "PBEsol": -5.917, "HSE06+D3(BJ)": -5.267}, {"member": "bare Si(100), with buckled dimers (p(2×2))", "note": "Its own record lists a doubt.", "r²SCAN+rVV10": -6.273, "rev-vdW-DF2": -6.423, "PBEsol": -6.913, "HSE06+D3(BJ)": -6.341}], "agreement": {"margin": 0.02, "all methods": {"on_each_member's_sign": {"agree": 4, "disagree": 0}, "on_each_pair's_order": {"agree": 5, "disagree": 0, "too_close_to_tell": 1}}, "rev-vdW-DF2 against r²SCAN+rVV10": {"on_each_member's_sign": {"agree": 4, "disagree": 0}, "on_each_pair's_order": {"agree": 6, "disagree": 0}, "mean_difference": -0.239, "mean_absolute_difference_as_percent_of_the_mean_size": 5.0, "mean_absolute_difference_in_changes_between_members_as_percent_of_their_mean_size": 7.4}, "PBEsol against r²SCAN+rVV10": {"on_each_member's_sign": {"agree": 4, "disagree": 0}, "on_each_pair's_order": {"agree": 5, "disagree": 0, "too_close_to_tell": 1}, "mean_difference": -0.927, "mean_absolute_difference_as_percent_of_the_mean_size": 19.3, "mean_absolute_difference_in_changes_between_members_as_percent_of_their_mean_size": 25.8}, "HSE06+D3(BJ) against r²SCAN+rVV10": {"on_each_member's_sign": {"agree": 4, "disagree": 0}, "on_each_pair's_order": {"agree": 6, "disagree": 0}, "mean_difference": -0.172, "mean_absolute_difference_as_percent_of_the_mean_size": 3.6, "mean_absolute_difference_in_changes_between_members_as_percent_of_their_mean_size": 9.8}}}]}